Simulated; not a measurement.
{"formula": "MgCuZn11", "space_group": "C2/m", "property": "orbital make-up of the electronic states", "method": {"name": "r²SCAN, with Löwdin's projections of the states", "program": "our DFT code", "known_error": "In our tests on 61 crystals, our DFT code and VASP agreed within 0.05 eV on a centre and 1 point on a share nine times in ten, but another choice of orbitals often changes a share by 10 to 60% of itself, and typically moves a centre by 0.1 eV, or by 0.3 for an early metal's d and 0.7 for a metal's p."}, "notes": ["Our DFT code projects the states on free atoms' orbitals, made orthogonal by Löwdin's method, and our own script averages over energy, so counts and shares are approximate.", "A shell's centre is the mean energy of the middle 80% of its filled states, over all its element's atoms, and its marks are the means around their 10% and 90% points. Its count includes its share of the bonds, so a formally empty shell has one too.", "In our tests against measurement (in arXiv:1505.05245 and arXiv:2007.11150), r²SCAN put the d states of Zn and Cd 1.6 to 3.2 eV too high.", "Energies are from the Fermi level, and states are counted down to −12 eV, or −17 for Zn 3d. A shell may have gaps between its marks, so its centre is a mean and needn't be a level. Weight in a distant band can pull a mark far out, and the centre too.", "Densities of states are of both spins, and are converged to about 5%, except beside narrow peaks and in dips. Those at the Fermi level are averaged over about 0.1 eV, so beside a steep edge they take in its tail."], "caution": "Some of these results are doubtful; see the notes after them.", "values": {"filled_shells": {"Cu 3d": {"electrons_per_atom": 9.8, "centre_eV": -3.73, "lower_mark_eV": -4.7, "upper_mark_eV": -2.9}, "Zn 3d": {"electrons_per_atom": 10.0, "centre_eV": -7.93, "lower_mark_eV": -8.7, "upper_mark_eV": -7.4}}, "states_at_the_fermi_level_per_eV_per_atom": 0.33, "mean_states_per_eV_per_atom_in_ranges_from_the_fermi_level": {"−1.5 to 0 eV": 0.25, "−0.3 to 0 eV": 0.34, "0 to 0.3 eV": 0.27, "0 to 1.5 eV": 0.23}, "shares_at_the_fermi_level_percent": {"Zn 3d": 2, "Cu 3d": 2, "the rest": 96}, "states_at_the_fermi_level_per_eV_per_atom_of_its_element": {"Cu 3d": 0.095, "Zn 3d": 0.009}}, "structure": {"cell": {"a": 5.061, "b": 12.372, "c": 6.585, "beta": 112.27}, "sites": [["Mg", "2a", 0, 0, 0], ["Cu", "2c", 0, 0, 0.5], ["Zn", "2d", 0, 0.5, 0.5], ["Zn", "4e", 0.25, 0.25, 0], ["Zn", "8j", 0.1138, 0.3923, 0.2183], ["Zn", "8j", 0.167, 0.1731, 0.3545]], "relaxed_in": "r²SCAN", "starting_structure": "a calculated one from the Alexandria database"}, "ground_state": {"method": "r²SCAN", "program": "our DFT code", "energy_above_hull_meV_per_atom": 37, "magnetic_order": "none"}, "notes_on_the_results": {"notes": ["Within 1.5 eV of the Fermi level the density of states, per eV and atom and averaged over about 0.1 eV, is highest (0.36) at −0.05 eV. Within 1.5 eV of the Fermi level it is lowest (0.19) at −1.00 eV.", "The rest of the states lies in shells that aren't named, such as most elements' outer s, or in no orbital, as between the atoms. At the Fermi level it is so large that the named shells are a poor description. Most metals' empty p shells aren't projected on, so their neighbours' counts and shares take in part of that weight."]}, "run_times": {"this_property": ["Our DFT code, r²SCAN single point with density of states (13 atoms, 384 k-points, 2,475-point k-mesh for the density of states): 81 s on 16 vCPUs (AMD EPYC)."]}}